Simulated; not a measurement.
{"formula": "Ca4Bi2O9", "space_group": "P-3c1", "property": "lattice thermal conductivity", "of": {"temperature_K": 300}, "method": {"name": "the phonons' Boltzmann equation with three-phonon, four-phonon and isotope scattering, and wave-like tunnelling between branches, on forces from r²SCAN", "program": "The DFT code, phono3py 4.13 and FourPhonon 1.3, with our own scripts for the force constants", "known_error": "In our test of r²SCAN near 300 K on 44 crystals that are bonded in three dimensions, it lay typically 13% above single crystals' measured values and 50% above polycrystals', and one in ten was off by a factor of 2."}, "notes": ["The crystal is taken as perfectly ordered, and any mixing of its elements on one kind of site, as in a solid solution, would usually lower the conductivity, and greatly if their masses differ widely.", "The conductivity is a mean over directions, for the perfect lattice as it is at 0 K, whether or not that survives to this temperature.", "The force constants were fitted to the forces in 48 randomly displaced supercells, with Born charges found by perturbation theory with r²SCAN.", "The strongest bonds set the cubic forces' share, which says little of a loosely held atom.", "The carriers' medians are weighted by the heat that each mode carries, and that of the free path needn't be the product of the other two. These medians follow whichever modes still carry the heat, so more scattering can raise them.", "Branches are counted from the lowest at each wavevector.", "The phonons' mesh has 147 wavevectors, and a listed mode's share of the heat is that of all its equivalent wavevectors together. The modes nearest Γ also stand for the longer waves that the mesh misses, so their shares, and those of the lowest frequencies, depend on the mesh.", "Tunnelling between branches is in the conductivity, and is left out of the shares of the heat and of the medians.", "The grains' walls are taken to scatter every phonon. The values by axis within one grain have the bulk crystal's tunnelling.", "An element's sites are numbered in the order in which the structure lists them.", "Wavevectors q are in the reciprocal axes of the conventional cell.", "The vibrations are calculated without spin–orbit coupling, which can shift them with such heavy atoms.", "The remaining notes are on the crystal's structure and ground state.", "The gap in r²SCAN is typically 20 to 30% too narrow, by our tests."], "structure": {"cell": {"a": 5.753, "c": 15.122}, "sites": [["Ca", "4d", "1/3", "2/3", 0.0227], ["Ca", "4d", "1/3", "2/3", 0.3075], ["Bi", "4c", 0, 0, 0.1451], ["O", "6f", 0.2689, 0, 0.25], ["O", "12g", 0.0387, 0.3432, 0.9125]], "relaxed_in": "r²SCAN", "starting_structure": "a calculated one from the Alexandria database"}, "values": {"conductivity_W_per_m_K": 5.8, "conductivity_by_axis_W_per_m_K": {"a": 6.1, "b": 6.1, "c": 5.2}, "isotopically_pure_conductivity_W_per_m_K": 5.8, "conductivity_in_100_nm_grains_W_per_m_K": 3.3, "conductivity_by_axis_within_one_100_nm_grain_W_per_m_K": {"a": 3.6, "b": 3.6, "c": 2.8}, "frequency_below_which_heat_is_carried_in_100_nm_grains_cm-1": {"50%": 63, "90%": 197}, "percent_of_heat_by_the_lowest_three_branches_in_100_nm_grains": 50, "lattice_thermal_diffusivity_mm2_per_s": 2.5, "isochoric_heat_capacity_MJ_per_m3_K": 2.33, "heat_carriers": {"median_free_path_nm": 73, "median_speed_km_per_s": 2.8, "median_lifetime_ps": 24, "percent_of_heat_capacity_that_carries_half_the_heat": 0.5}, "frequency_below_which_heat_is_carried_cm-1": {"50%": 52, "90%": 146}, "percent_of_heat_by_frequency_cm-1": {"0 to 50": 45, "50 to 75": 35, "75 to 100": 7, "100 to 125": 1, "125 to 150": 2, "150 to 175": 3, "175 to 200": 2, "200 to 225": 1, "over 225": 4}, "percent_of_heat_by_branch": {"1": 23, "2": 23, "3": 20, "4": 7, "5": 7, "6": 2, "7 to 90": 18}, "modes_that_carry_the_most_heat": [{"branch": 3, "at": "q = (1/7, 0, 0)", "equivalent_wavevectors": 6, "frequency_cm-1": 55, "speed_km_per_s": 5.3, "lifetime_ps": 25, "percent_of_heat": 10.0}, {"branch": 1, "at": "q = (1/7, 0, 0)", "equivalent_wavevectors": 6, "frequency_cm-1": 28, "speed_km_per_s": 2.9, "lifetime_ps": 75, "percent_of_heat": 9.1}, {"branch": 1, "at": "q = (0, 1/7, 1/3)", "equivalent_wavevectors": 6, "frequency_cm-1": 36, "speed_km_per_s": 2.8, "lifetime_ps": 67, "percent_of_heat": 5.8}, {"branch": 3, "at": "q = (0, 0, 1/3)", "equivalent_wavevectors": 2, "frequency_cm-1": 38, "speed_km_per_s": 4.8, "lifetime_ps": 56, "percent_of_heat": 5.2}, {"branch": 2, "at": "q = (0, 1/7, 1/3)", "equivalent_wavevectors": 6, "frequency_cm-1": 37, "speed_km_per_s": 3.0, "lifetime_ps": 46, "percent_of_heat": 4.7}, {"branch": 2, "at": "q = (1/7, 0, 1/3)", "equivalent_wavevectors": 6, "frequency_cm-1": 36, "speed_km_per_s": 2.8, "lifetime_ps": 50, "percent_of_heat": 4.5}, {"branch": 2, "at": "q = (1/7, 0, 0)", "equivalent_wavevectors": 6, "frequency_cm-1": 28, "speed_km_per_s": 2.8, "lifetime_ps": 37, "percent_of_heat": 4.2}, {"branch": 5, "at": "q = (1/7, 0, 1/3)", "equivalent_wavevectors": 6, "frequency_cm-1": 65, "speed_km_per_s": 4.7, "lifetime_ps": 13, "percent_of_heat": 3.4}], "heat_capacity_weighted_anharmonic_linewidth_percent_of_frequency": 1.8, "cubic_forces_at_classical_thermal_displacements_percent_of_harmonic": 17, "four_phonon_percent_of_heat_carrying_phonons_scattering": 3, "tunnelling_percent_of_conductivity": 7}, "ground_state": {"method": "r²SCAN", "program": "dft", "energy_above_hull_meV_per_atom": 7, "magnetic_order": "none"}, "notes_on_the_results": {"notes": ["The conductivity would be 3% higher without four-phonon scattering, and unchanged in the relaxation-time approximation.", "Our own correction for the longest sound waves, which phono3py's mesh samples poorly, gives 20% of the conductivity.", "Tunnelling isn't calculated again for the mean values without four-phonon scattering, with one isotope of each element and in grains, but is held at 0.40 W/(m K).", "By the fitted force constants, the lowest optical mode at Γ is 65 cm⁻¹, moving the atoms mostly perpendicular to c, with 65% of its kinetic energy on Bi, 18% on O and 17% on Ca (16% on Ca2); and the lowest mode of the waves that double the cell, at A, is 33 cm⁻¹, moving the atoms mostly perpendicular to c, with 59% of its kinetic energy on Bi, 22% on Ca (11% on Ca1 and 11% on Ca2) and 20% on O (13% on O2). Under 40 cm⁻¹ the fit can be off by tens of cm⁻¹, and can hide a weak instability.", "A separate calculation of its harmonic spectrum, by frozen waves, found no imaginary mode at its own wavevectors.", "The remaining notes are on the crystal's structure and ground state.", "The crystal lies 7 meV per atom above another structure of this formula, one built by analogy with a form of Ca₄Nb₂O₉, in space group P2_1/c."]}, "run_times": {"this_property": ["Drawing of randomly displaced supercells: 3 s on 4 vCPUs (AMD EPYC).", "r²SCAN single point, 52 runs: from 12 s (90 atoms, 4 k-points) to 57 s (150 atoms, 6 k-points) on 16 vCPUs (AMD EPYC), summing to 21 min.", "r²SCAN DFPT permittivity and Born charges with their ground state (30 atoms, 50 k-points, further k-points of its own for the field's response): 52 s on 16 vCPUs (AMD EPYC).", "phono3py and FourPhonon, phonon Boltzmann transport with three-phonon scattering and randomly sampled four-phonon processes, after a fit of force constants to given forces (30 atoms, 147 three-phonon q-points): 4.9 min on 16 vCPUs (AMD EPYC).", "Together these used 7.2 vCPU-hours."]}}